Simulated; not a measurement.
{"formula": "LuY3O6", "space_group": "C2", "property": "piezoelectric response", "method": {"name": "r²SCAN, from the Berry phases and stresses of strained cells, the Born charges and the vibrations at Γ, at 0 K", "program": "dft", "known_error": "In our tests of r²SCAN on three crystals like wurtzite, d₃₃ was 2 to 20% from the measured one, and a soft crystal's coefficients, or those whose electrons' and atoms' parts largely cancel, can be much further off."}, "notes": ["The coefficients are the independent ones of one domain, in Voigt's notation, with x along a and y in the plane of a and b. e is for a held strain, and d for a free crystal. Both change sign in the inverted crystal.", "The remaining notes are on the crystal's structure and ground state.", "The gap in r²SCAN is typically 20 to 30% too narrow, by our tests."], "caution": "Some of these results are doubtful; see the notes after them.", "structure": {"cell": {"a": 14.913, "b": 10.548, "c": 10.543, "beta": 134.99}, "sites": [["Lu", "2a", 0, 0, 0], ["Lu", "2a", 0, 0.498, 0], ["Lu", "4c", 0.249, 0.2819, 0.2166], ["Y", "2b", 0, 0.0636, 0.5], ["Y", "2b", 0, 0.5656, 0.5], ["Y", "4c", 0.0009, 0.2808, 0.2478], ["Y", "4c", 0.0005, 0.7827, 0.7504], ["Y", "4c", 0.2174, 0.5319, 0.4671], ["Y", "4c", 0.2187, 0.0319, 0.969], ["Y", "4c", 0.249, 0.7819, 0.2809], ["O", "4c", 0.0959, 0.6501, 0.2038], ["O", "4c", 0.0981, 0.4119, 0.4879], ["O", "4c", 0.0995, 0.1517, 0.995], ["O", "4c", 0.1017, 0.9104, 0.7087], ["O", "4c", 0.128, 0.9249, 0.2778], ["O", "4c", 0.1285, 0.423, 0.9793], ["O", "4c", 0.1301, 0.1409, 0.4787], ["O", "4c", 0.1305, 0.6427, 0.7814], ["O", "4c", 0.1395, 0.8818, 0.0202], ["O", "4c", 0.1409, 0.1842, 0.7626], ["O", "4c", 0.1417, 0.3798, 0.2587], ["O", "4c", 0.1432, 0.6863, 0.5239]], "relaxed_in": "r²SCAN", "starting_structure": "a guess, made by putting other elements into another crystal's structure, and relaxing or resizing it with learned potentials"}, "values": {"largest_longitudinal_e_C_per_m2": 0.06, "largest_longitudinal_d_pC_per_N": 0.3, "largest_shear_d_pC_per_N": 0.5, "size_of_hydrostatic_d_pC_per_N": 0.2, "largest_longitudinal_g_mV_m_per_N": 2.4, "largest_thickness_coupling_k2_percent": 0.0, "largest_shear_thickness_coupling_k2_percent": 0.0, "largest_clamped_film_e31f_C_per_m2": 0.04, "largest_harvesting_figure_GPa": 0.02, "e_C_per_m2": {"e14": 0.01, "e16": 0.02, "e21": 0.02, "e22": 0.03, "e23": 0.06, "e25": 0.0, "e34": 0.04, "e36": 0.0}, "d_pC_per_N": {"d14": 0.1, "d16": 0.3, "d21": 0.0, "d22": 0.0, "d23": 0.2, "d25": 0.0, "d34": 0.5, "d36": 0.0}, "elastic_constants_GPa": {"C11": 249, "C12": 115, "C13": 95.3, "C22": 228, "C23": 115, "C33": 249, "C44": 76.7, "C55": 57.0, "C66": 76.6, "C15": 0.2, "C25": 0.0, "C35": 0.2, "C46": -0.6}}, "ground_state": {"method": "r²SCAN", "program": "dft", "energy_above_hull_meV_per_atom": 2, "magnetic_order": "none"}, "notes_on_the_results": {"notes": ["The longitudinal e is largest in size along (x, y, z) = (0.08, 0.65, 0.75), at +0.06 C/m². Of that, −0.01 comes from the electrons with the atoms held, and +0.07 from the atoms' shifts.", "A plate's most nearly longitudinal thickness vibration has a coupling k² of under 0.1%, however the plate is cut. A shear thickness vibration's k² is under 0.1% in any cut.", "In a film that its substrate holds in the plane, the transverse coefficient e₃₁,f, which is the charge on its faces for a stretch in the plane, is up to 0.04 C/m² in size, with the film's normal along b. The harvesting figure e₃₁,f²/ε is under 0.1 GPa.", "In size, the largest longitudinal d is 0.3 pC/N, along (x, y, z) = (0.09, 0.58, 0.81). The largest voltage coefficient g of a plate with electrodes on its faces, which is d over the free crystal's permittivity, both along its normal, is 2.4 mV m/N, along (x, y, z) = (0.08, 0.59, 0.81). The largest shear coefficient of any cut is 0.5 pC/N in size, with the field along (x, y, z) = (0.33, 0.00, 0.95), and the shear in a plane that contains the field. The hydrostatic coefficient, which is the polarisation that an equal pressure on all sides gives, is 0.2 pC/N in size. For a field along the polar axis, in whichever sense gives the larger result, the least of the three principal strain coefficients is 0.0 pC/N. That is no further from zero than its error of 0.8 pC/N, so its sign isn't settled.", "No total e here reaches 0.1 C/m², and two programs' values can differ by 0.02 C/m², so e and the figures that follow from it are rough."]}, "run_times": {"this_property": ["r²SCAN DFPT Γ-point phonons, permittivity and Born charges with their ground state (40 atoms, 24 k-points, further k-points of its own for the field's response): 5.0 min on 16 vCPUs (AMD EPYC).", "r²SCAN single point with Berry-phase polarisation, 9 runs (40 atoms, 3×3×3 k-mesh): 17 to 31 s each on 16 vCPUs, summing to 3.4 min.", "Together these used 2.2 vCPU-hours."]}}